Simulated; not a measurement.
{"formula": "MgO", "space_group": "P6_3mc", "property": "relaxed structure and formation energy", "method": {"name": "r²SCAN", "program": "dft", "known_error": "On oxides and halides in our tests, it missed measured formation enthalpies by 0.07 eV per atom and volumes by 1% on average. Its competing phases and elements may have used any of our builds. Put on one zero, their energies agreed within 0.13 meV per atom in nine of ten, but about one magnetic run in fifty ended in another state."}, "notes": ["A learned potential took the relaxation's first steps, and DFT finished it. No distortion of lower symmetry was looked for, except any that an order of spins or orbitals brings, so the crystal may be unstable against one.", "The hull is built from a list of measured and predicted phases of these elements, in the same method. Most of those were relaxed by a learned potential and then loosely by DFT, which in a few left the potential's cell as it was.", "The formation energy is relative to hcp Mg and O₂ molecules.", "The relaxed crystal is itself among the listed phases, one from the Materials Project.", "The gap in r²SCAN is typically 20 to 30% too narrow, by our tests."], "structure": {"cell": {"a": 3.289, "c": 5.031}, "sites": [["Mg", "2b", "1/3", "2/3", 0], ["O", "2b", "1/3", "2/3", 0.3951]], "relaxed_in": "r²SCAN", "before_relaxation": {"source": "a calculated one from the Open Quantum Materials Database", "space_group": "P6_3mc", "cell": {"a": 3.278, "c": 5.055}, "sites": [["Mg", "2b", "1/3", "2/3", 0], ["O", "2b", "1/3", "2/3", 0.3925]]}}, "values": {"formation_energy_eV_per_atom": -2.859, "energy_above_hull_meV_per_atom": 114, "cohesive_energy_eV_per_atom": 5.13, "band_gap_eV": 4.22, "gap_is_direct": true, "least_direct_gap_eV": 4.22, "density_g_per_cm3": 2.84, "volume_Å3_per_atom": 11.79, "magnetic_order": "none", "dimensions_of_bonding": 3, "is_polar": true, "nearest_neighbours_Å": {"Mg–O": 1.97}, "neighbours": {"Mg": "4 O (3 at 1.97 and 1 at 1.99 Å) [MgO₄ tetrahedron, angles 106 to 113°]", "O": "4 Mg (3 at 1.97 and 1 at 1.99 Å)"}, "shortest_distances_of_other_pairs_Å": {"Mg–Mg": 3.15}, "lowest_mixture_of_other_formulas": [{"formula": "MgO2", "space_group": "Pa-3", "share_of_atoms": 0.75, "formation_energy_eV_per_atom": -1.87, "structure_is_from": "the Materials Project"}, {"formula": "Mg", "share_of_atoms": 0.25}], "energy_above_that_mixture_meV_per_atom": -1456}, "measured": ["Measured on MgO (Fm-3m): band gap 8.0 eV (probably optical gap).", "Measured on MgO (Fm-3m): band gap 7.7 eV (direct, optical).", "Measured on MgO (magnesia, Fm-3m): band gap 7.8 eV.", "Measured on MgO (Fm-3m): band gap 7.8 eV.", "Measured on MgO (phase not stated): band gap 7.8 eV (bulk value, approximate).", "Measured on MgO (rock salt, Fm-3m): band gap 7.7 eV.", "Measured on MgO (Fm-3m): cohesive energy 1000 kJ/mol.", "Measured on MgO (Fm-3m): cohesive energy 998.5 kJ/mol (standard enthalpy of atomization).", "Measured on MgO (Fm-3m): cohesive energy 1000 kJ/mol (not a direct heat of vaporisation).", "Measured on MgO (Fm-3m): density 3570 kg/m³, or 3.57 g/cm³ (323 to 373 K).", "Measured on MgO (magnesia, Fm-3m): density 3.58 g/cm³.", "Measured on MgO (Fm-3m): density 3.58 g/cm³ (Irtran 5).", "Measured on MgO (NaCl type, Fm-3m): formation enthalpy -601.7 kJ/mol (298 K).", "Measured on MgO (Fm-3m): formation enthalpy -601 kJ/mol (298 K).", "Measured on MgO (Fm-3m): formation enthalpy -601.6 kJ/mol (298 K, microcrystal).", "Measured on MgO (Fm-3m): volume 9.34 Å³/atom (diffraction).", "Measured on MgO (Fm-3m): volume 9.33 Å³/atom (diffraction).", "Measured on MgO (Fm-3m): volume 9.35 Å³/atom (300 K, diffraction)."], "notes_on_the_results": {"notes": ["Through its 4 O, Mg shares corners with 12 Mg (Mg–O–Mg 106 to 113°).", "The crystal lies 114 meV per atom above another structure of this formula, a measured one (COD 9006768) in space group Fm-3m. That structure has a formation energy of −2.973 eV per atom and 9.3 Å³ per atom, and is listed with 2 atoms in its primitive cell. On its own mesh of k-points, that structure's gap is 5.7 eV in r²SCAN.", "No moments survive from a start with parallel spins.", "The band gap is direct, at Γ."]}, "run_times": {"relaxation_and_ground_state": ["The learned potential PET-MAD, first guess at the structure, which DFT may not use (4 atoms): 14 s on 4 vCPUs (AMD EPYC).", "r²SCAN single point, 2 runs (4 atoms): 6 s (245 k-points, spin-polarised) and 6 s (968 k-points) on 4 vCPUs.", "r²SCAN relaxation (4 atoms, 245 k-points, 4 steps): 6 s on 4 vCPUs (AMD EPYC).", "r²SCAN single point with band energies, 2 runs (4 atoms, 245 k-points): 4 s (bands at 3 k-points) and 6 s (bands at 125 k-points) on 4 vCPUs.", "Together these used 2.8 vCPU-minutes."]}}